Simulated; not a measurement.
{"formula": "Ag2Cr2O7", "space_group": "P-1", "property": "refractive index and optical absorption", "method": {"name": "r²SCAN by independent particles, moved to HSE06's gap, without excitons, local fields, phonons or spin–orbit coupling", "program": "dft", "known_error": "In our tests on 54 crystals with direct gaps over 1.2 eV, it missed the refractive index measured below the gap by 3% on average, while Abbe numbers were about a quarter too high, and absorption near the edge was often only half the measured."}, "notes": ["The chromate ion also absorbs light below this gap, by an excitation within the ion, so the gap is no edge of absorption. The onsets and the Abbe number are then too high, and the index too low.", "The onsets share the error of HSE06's gap. We have no test on chromates, and in our tests on 35 oxides of other early transition metals with wide gaps, HSE06 lay 1.0 eV above the measured edge of absorption on average.", "Coordinates of k are in the reciprocal axes of the conventional cell.", "The remaining notes are on the crystal's structure and ground state.", "A crystal with this formula and space group has been made, but this one began from another, predicted structure, and needn't have the same arrangement of atoms.", "The gap in r²SCAN is typically 20 to 30% too narrow, by our tests."], "caution": "The crystal's structure or ground state is in some doubt; see the notes after the results.", "values": {"refractive_index_at_long_wavelengths": 2.5, "electronic_permittivity": 6.27, "refractive_index_at_589_nm": 2.86, "refractive_index_at_589_nm_by_polarisation": {"at 32° from c": 2.51, "at 15° from b": 2.87, "at 19° from a": 3.17}, "birefringence_at_long_wavelengths": 0.394, "birefringence_at_589_nm": 0.657, "abbe_number": null, "onset_of_direct_absorption_at_1_per_μm_eV": 2.56, "onset_above_band_gap_eV": 0.07, "onset_of_direct_absorption_at_10_per_μm_eV": 2.69, "direct_absorption_at_589_nm_per_μm": 0, "efficiency_of_an_ideal_solar_cell_0.5_μm_thick_by_direct_absorption_percent": 10.9}, "structure": {"cell": {"a": 6.792, "b": 6.983, "c": 7.045, "alpha": 66.88, "beta": 81.02, "gamma": 81.09}, "sites": [["Ag", "2i", 0.0636, 0.2349, 0.2458], ["Ag", "2i", 0.3572, 0.4064, 0.7275], ["Cr", "2i", 0.1323, 0.729, 0.2454], ["Cr", "2i", 0.406, 0.8735, 0.8157], ["O", "2i", -0.0172, 0.6178, 0.167], ["O", "2i", 0.0124, 0.8548, 0.3854], ["O", "2i", 0.2523, 0.9105, 0.0273], ["O", "2i", 0.2826, 0.7449, 0.7323], ["O", "2i", 0.3039, 0.5548, 0.3689], ["O", "2i", 0.4403, 0.1051, 0.6521], ["O", "2i", 0.3843, 0.2617, 0.0973]], "relaxed_in": "r²SCAN", "starting_structure": "a calculated one from the Alexandria database"}, "ground_state": {"method": "r²SCAN", "program": "dft", "energy_above_hull_meV_per_atom": 0, "magnetic_order": "none"}, "notes_on_the_results": {"notes": ["Every transition is moved up by 0.98 eV, which makes the least direct gap 2.55 eV, as in HSE06. The band gap in HSE06 is 2.49 eV, and without phonons nothing is absorbed between the two.", "The transition across r²SCAN's least direct gap, at a point near k = (−0.1, 0.33, 0.5), is weak: its Kane energy 2|p|²/m is 0.06 eV, as a mean over polarisations. No transition at that point up to 3.0 eV higher has a mean Kane energy of 1 eV.", "Some polarisation reaches 1 per μm at 2.55 eV, and at 2.64 eV all of them do, a spread of 0.09 eV. The first polarisation lies at 24° from a and the last at 44° from c, 80° apart.", "Up to 10 eV, the mean ε₂, smoothed by 0.1 eV, has peaks of 9.8 at 3.0 eV and 6.1 at 5.2 eV.", "The mean index rises by 0.6356 from 656 to 486 nm, for an Abbe number of 2.9, which doesn't count, since the crystal absorbs at or near those wavelengths.", "Sunlight (AM1.5G) offers 6.3 mA/cm² above the band gap of 2.49 eV, of which a film 500 nm thick on a mirror, with no reflection at its front, absorbs 5.4 by direct transitions. With only the radiative loss of a perfect absorber with that gap, a film's efficiency would be 10.9%.", "The remaining notes are on the crystal's structure and ground state.", "The crystal's relaxation moved far from the starting structure."]}, "run_times": {"this_property": ["HSE06 single point with band energies (22 atoms, 36 k-points, bands at 11 k-points): 27 s on 16 vCPUs (AMD EPYC).", "r²SCAN single point with independent-particle optics (22 atoms, 4×4×4 k-mesh, 194 bands, k·p interpolation between the k-points): 62 s on 16 vCPUs (Intel Xeon).", "r²SCAN single point with independent-particle optics (22 atoms, 4×4×4 k-mesh, 1 k-point for the optics, 52 empty bands): 13 s on 16 vCPUs (AMD EPYC).", "Together these used 27 vCPU-minutes."]}}